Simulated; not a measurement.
{"property": "how strain changes a hop's barrier", "host": "hcp Ti", "formula": "Ti", "defect": "Ag on a site of Ti paired with a vacancy of Ti", "symbol": "Ag_Ti–v_Ti", "method": "Plane-wave PAW DFT, in a supercell of 96 sites with 4×4×3 k-points, Methfessel–Paxton smearing of 0.2 eV and the defect's own symmetry, at 0 K and without vibrations, dispersion or spin–orbit coupling. The starts are the lowest form and the highest saddle of the lowest path for long-range travel that a search with elastic bands had found in r²SCAN, without strain and with an older build. That path keeps the vacancy within 4.2 Å of the guest. PBEsol relaxed the atoms to 0.005 eV/Å without strain, and to 0.01 at each strain of the series. The saddle, to twice those forces, came from a minimum-mode search on 2×2×2 k-points that tested its curvature and order once but not its ends, and was mostly followed by relaxations across that mode and our own Newton steps along it. r²SCAN and RPBE each moved the atoms again, without strain. Each method has its own lattice and elastic constants, and its cutoff's middle is 390 eV in PBEsol, 450 eV in r²SCAN and 390 eV in RPBE. Each relaxed cell was searched for lower electronic states of that symmetry. A strained one starts from the unstrained structure and magnetic order, so another form may come lower under strain. Dipoles come from the stress less the perfect supercell's, averaged over the defect's own symmetry.", "known_error": "This kind missed its check against measurements. The main methods missed five measured migration volumes, all small and four of them in metals, by 93% of their mean size on average, and one in its sign. PBEsol came within 15% on average of ten activation volumes of diffusion in Cu, Ag, Au and Al, but those are mostly the vacancy's formation. Five interstitials' anisotropies at rest in bcc metals came within 4% on average, though four were measured only as one range. No compound or saddle's anisotropy was checked. The k-mesh suits the barrier and the migration volume, in which its error mostly cancels, but is coarse for each state's own relaxation volume and dipole. ", "definitions": "Strain and stress are positive in tension. The conventional cell's a lies along x and its b in the plane of x and y, and tensors are listed as xx, yy, zz, yz, xz and xy. The elastic dipole is minus the formation energy's slope in the strain, with the atoms' chemical potentials fixed. The relaxation volume is that energy's slope in the pressure, where 1 Å³ is 6.24 meV/GPa. It's the crystal's change of volume at a fixed number of sites. An atom's listed neighbours are only its nearest, and may leave out bonds that are over about a tenth longer. So these volumes and the series leave out the new site that a vacancy's atom may take elsewhere, which its formation volume and enthalpy would include. The barrier is the saddle's energy over the lowest form's, which needn't lie beside it, and leaves out the defect's formation. The migration dipole is the saddle's less the mean over the lowest form's orientations, and a positive migration volume means that pressure raises the barrier. Under biaxial strain the crystal is a film on the named plane with a free face, and under uniaxial stress a bar along the named direction with free sides, both by linear elasticity. Slopes are for the printed orientation under each equivalent plane or direction. The series takes at each sign the one that lowers the energy most, as if the defect could turn, and does so for the form and the saddle separately, so it gives the easiest copy of this hop, which needn't be enough for long-range travel. The barrier's slopes hold only while a strain splits the lowest form's orientations by less than kT.", "notes": ["In this host the slopes under biaxial strain or uniaxial stress may depend on the k-mesh. In three of eight repeats on a finer k-mesh in non-cubic metals, a single defect's slope under biaxial strain or uniaxial stress moved by 12 to 17%, while its volume held.", "Another saddle on the path lay within 0.15 eV of this one, and could become the highest under strain.", "Another form lay within 0.15 eV of the lowest, and could fall below it under strain.", "Without strain, one such path runs only within one plane, or any equivalent one, and the search found none as low that spreads further."], "host_crystal": {"space_group": "P6_3/mmc", "a_b_c_Å": {"PBEsol": [2.901, 2.901, 4.589], "r²SCAN": [2.935, 2.935, 4.637], "RPBE": [2.967, 2.967, 4.695]}, "volume_per_atom_Å3": {"PBEsol": 16.72, "r²SCAN": 17.3, "RPBE": 17.89}, "bulk_modulus_GPa": {"PBEsol": 120, "r²SCAN": 118, "RPBE": 106}, "elastic_constants_in_PBEsol_GPa": {"C11": 178, "C12": 95, "C13": 82, "C33": 201, "C44": 41, "C66": 41}}, "lowest_form": {"structure_in_PBEsol": {"point_group_within_0.04_Å": "m", "in_words": "One Ag has 11 Ti at 2.80 to 2.94 Å, and lies on a site of Ti, which in the perfect crystal has 12 neighbours at a mean 2.87 Å. A site of Ti, which in the perfect crystal has 12 neighbours at a mean 2.87 Å, is empty, with 1 Ag at 2.78 Å and 11 Ti at 2.79 to 2.95 Å from its middle.", "nearest_atoms_Å": ["Ag -0.72 0.41 -1.11", "Ti 0.72 -2.08 3.36", "Ti 2.16 0.42 3.36", "Ti 0.66 -2.09 -1.13", "Ti 2.13 0.47 -1.13", "Ti -0.74 0.43 3.36", "Ti -0.65 2.10 1.13", "Ti -2.14 -0.48 1.13", "Ti 0.74 -0.43 -3.44", "Ti -0.74 2.10 -3.46", "Ti -2.19 -0.41 -3.46", "Ti 2.21 -2.90 1.11", "Ti 3.61 -0.46 1.11", "Ti -2.22 2.92 -1.16", "Ti -3.64 0.46 -1.16", "Ti 0.77 2.95 -1.20", "Ti -2.17 -2.14 -1.20", "Ti 2.17 2.16 1.14", "Ti -0.79 -2.96 1.14"]}, "change_in_the_cell's_moment_μB": {"PBEsol": 0.0, "r²SCAN": 0.3, "RPBE": 0.0}, "guest's_moment_μB": {"PBEsol": 0.0, "r²SCAN": 0.0, "RPBE": 0.0}, "elastic_dipole_eV": {"PBEsol": [-6.0, -4.6, -5.7, 0.0, 0.0, 1.2], "r²SCAN": [-4.8, -3.8, -3.9, -0.1, 0.2, 0.9], "RPBE": [-4.6, -3.5, -4.6, 0.1, -0.1, 1.0]}, "relaxation_volume_Å3": {"PBEsol": -7.3, "r²SCAN": -5.7, "RPBE": -6.4}}, "saddle": {"structure_in_PBEsol": {"point_group_within_0.04_Å": "mm2", "in_words": "One Ag lies between the sites, with 4 Ti at 2.60 to 2.79 Å. A site of Ti, which in the perfect crystal has 12 neighbours at a mean 2.87 Å, is empty, with 10 Ti at 2.73 to 3.00 Å and 1 Ti at 3.19 Å from its middle. A second has the same distances. The host's other largest moves are Ti by 0.34 Å.", "nearest_atoms_Å": ["Ag -0.14 -0.08 0.00", "Ti -2.39 -1.38 0.00", "Ti 2.18 -2.02 2.21", "Ti 2.18 -2.02 -2.21", "Ti 0.93 0.54 2.43", "Ti 0.93 0.54 -2.43", "Ti -0.66 2.90 2.21", "Ti -0.66 2.90 -2.21", "Ti 2.27 1.31 0.00", "Ti -0.67 -2.04 2.26", "Ti -0.67 -2.04 -2.26", "Ti -2.10 0.44 2.26", "Ti -2.10 0.44 -2.26", "Ti 3.65 -1.14 0.00", "Ti 0.84 3.73 0.00", "Ti -3.50 1.33 0.00", "Ti -0.60 -3.70 0.00", "Ti -2.14 3.78 0.00", "Ti 2.21 -3.75 0.00"]}, "change_in_the_cell's_moment_μB": {"PBEsol": 0.0, "r²SCAN": 1.4, "RPBE": 0.0}, "guest's_moment_μB": {"PBEsol": 0.0, "r²SCAN": 0.1, "RPBE": 0.0}, "elastic_dipole_eV": {"PBEsol": [-1.1, -7.0, -6.7, 0.0, 0.0, 5.0], "r²SCAN": [-0.1, -6.0, -5.4, 0.0, 0.0, 5.1], "RPBE": [0.1, -5.3, -4.9, 0.0, 0.0, 4.6]}, "relaxation_volume_Å3": {"PBEsol": -6.5, "r²SCAN": -5.3, "RPBE": -5.0}}, "hop": {"largest_moves_between_its_ends": "Ag by (-1.4, 2.4, 0.0) Å", "barrier_eV": {"PBEsol": 0.72, "r²SCAN": 0.84, "RPBE": 0.66}, "migration_dipole_eV": {"PBEsol": [4.2, -1.6, -1.0, 0.0, 0.0, 5.0], "r²SCAN": [4.2, -1.7, -1.6, 0.0, 0.0, 5.1], "RPBE": [4.2, -1.2, -0.3, 0.0, 0.0, 4.6]}, "migration_volume_Å3": {"PBEsol": 0.7, "r²SCAN": 0.4, "RPBE": 1.4}, "slopes_of_the_barrier": {"meV_per_%_of_biaxial_strain": {"(0 0 1)": {"PBEsol": -33, "r²SCAN": -37, "RPBE": -32}}, "meV_per_%_of_strain_under_uniaxial_stress": {"[1 0 0], [1 1 0]": {"PBEsol": -51, "r²SCAN": -52, "RPBE": -47}, "[0 1 0]": {"PBEsol": 73, "r²SCAN": 70, "RPBE": 65}}}, "classical_rates_with_an_assumed_prefactor_of_1e13_per_s": {"at_400_°C": {"log10_of_hops_per_s": {"PBEsol": 7.6, "r²SCAN": 6.7, "RPBE": 8.1}, "factor_at_1_GPa_of_pressure": {"PBEsol": 0.92, "r²SCAN": 0.96, "RPBE": 0.86}, "range_of_the_methods_in_decades": 1.3}}}, "agreement_of_the_methods": "Each of the defect's volumes and slopes has 3 methods. Of the 6 that aren't close to zero, they agree on every sign, and their range is a median 18% of the largest size.", "series_in_PBEsol": {"hydrostatic_pressure": {"volume_change_%": [-1.5, 0.0, 1.5], "pressure_GPa": [1.85, 0.0, -1.74], "lowest_form": {"mean_distance_from_Ag_to_its_11_nearest_Ti_Å": [2.866, 2.882, 2.898], "mean_distance_from_an_empty_site_of_Ti_to_its_neighbours_Å": [2.829, 2.848, 2.868]}, "saddle": {"mean_distance_from_Ag_to_its_4_nearest_Ti_Å": [2.697, 2.709, 2.721], "mean_distance_from_an_empty_site_of_Ti_to_its_neighbours_less_any_that_has_left_its_site_Å": [2.874, 2.892, 2.91]}, "barrier_eV": [0.726, 0.719, 0.71]}, "biaxial_strain_on_(0 0 1)": {"strain_%": [-2.0, -1.0, 0.0, 1.0, 2.0], "stress_GPa": [-4.26, -2.1, 0.0, 2.02, 3.93], "volume_change_per_unit_strain": 1.18, "lowest_form": {"mean_distance_from_Ag_to_its_11_nearest_Ti_Å": [2.857, 2.869, 2.882, 2.894, 2.906], "mean_distance_from_an_empty_site_of_Ti_to_its_neighbours_Å": [2.824, 2.836, 2.848, 2.86, 2.872]}, "saddle": {"mean_distance_from_Ag_to_its_4_nearest_Ti_Å": [2.691, 2.699, 2.709, 2.722, 2.739], "mean_distance_from_an_empty_site_of_Ti_to_its_neighbours_less_any_that_has_left_its_site_Å": [2.873, 2.883, 2.892, 2.9, 2.909]}, "barrier_eV": [0.76, 0.745, 0.719, 0.678, 0.619]}, "uniaxial_stress_along_[1 0 0]_unless_another_is_named": {"strain_%": [-1.0, 0.0, 1.0], "stress_GPa": [-1.24, 0.0, 1.11], "volume_change_per_unit_strain": 0.34, "lowest_form": {"direction": ["[1 0 0]", null, "[1 1 0]"], "mean_distance_from_Ag_to_its_11_nearest_Ti_Å": [2.877, 2.882, 2.884], "mean_distance_from_an_empty_site_of_Ti_to_its_neighbours_Å": [2.845, 2.848, 2.852]}, "saddle": {"direction": ["[0 1 0]", null, "[1 0 0]"], "mean_distance_from_Ag_to_its_4_nearest_Ti_Å": [2.721, 2.709, 2.721], "mean_distance_from_an_empty_site_of_Ti_to_its_neighbours_less_any_that_has_left_its_site_Å": [2.892, 2.892, 2.896]}, "barrier_eV": [0.657, 0.719, 0.689]}}, "run_times": ["PBEsol relaxation and search for lower states of the perfect supercell, in the DFT code (96 atoms): 50 s on 32 vCPUs (AMD EPYC).", "PBEsol relaxation and search for lower states, in the DFT code (95 atoms): 500 s on 32 vCPUs (AMD EPYC 9755).", "PBEsol relaxations and searches for lower states under strain of the perfect supercell, in the DFT code, 5 runs (96 atoms): 106 to 193 s each on 32 vCPUs (AMD EPYC).", "PBEsol relaxations and searches for lower states under strain, in the DFT code, 3 runs (95 atoms): 966 to 1,445 s each on 32 vCPUs (AMD EPYC, Intel Xeon).", "PBEsol saddle search, in the DFT code (95 atoms): 658 s on 32 vCPUs (Intel Xeon).", "PBEsol saddle search and search for lower states, in the DFT code (95 atoms): 336 s on 32 vCPUs (Intel Xeon).", "PBEsol saddle searches and searches for lower states under strain, in the DFT code, 3 runs (95 atoms): 521 to 1,053 s each on 32 vCPUs (AMD EPYC, AMD EPYC 9755, Intel Xeon).", "r²SCAN relaxation and search for lower states of the perfect supercell, in the DFT code (96 atoms): 77 s on 32 vCPUs (AMD EPYC).", "r²SCAN relaxation and search for lower states, in the DFT code (95 atoms): 5,095 s on 32 vCPUs (Intel Xeon).", "r²SCAN saddle search and search for lower states, in the DFT code (95 atoms): 1,825 s on 32 vCPUs (AMD EPYC).", "RPBE relaxation and search for lower states of the perfect supercell, in the DFT code (96 atoms): 51 s on 32 vCPUs (AMD EPYC).", "RPBE relaxation and search for lower states, in the DFT code (95 atoms): 572 s on 32 vCPUs (Intel Xeon).", "RPBE saddle search and search for lower states, in the DFT code (95 atoms): 1,091 s on 32 vCPUs (Intel Xeon)."]}